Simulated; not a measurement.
{"formula": "Ca2Mn3CuGe4", "space_group": "P-4m2", "property": "surface energy and work function", "of": {"face": "(1 0 0)", "terminations": ["CaMnCuGe2, with CaMn2Ge2 at 2.08 Å beneath it as cut", "CaMn2Ge2, with CaMnCuGe2 at 2.08 Å beneath it as cut"]}, "method": {"name": "r²SCAN on a slab", "program": "dft", "known_error": "In our r²SCAN tests on four faces of Fe and Ni, work functions were 0.25 to 1.0 eV too low, and Fe's mean surface energy matched measurement; other magnets' are untested."}, "notes": ["The slab was started in the crystal's magnetic order, and no other was tried at the face.", "The surface stress is rough: in our test on one face of a metal, it went from 0.8 to 1.9 N/m with the mesh and the thickness.", "The moments are sizes, for each element's outermost atoms, however deep those lie. Each is within a sphere whose radius is about 0.4 of its atom's shortest bond, so a change in that bond at the face changes the value by that alone.", "The cut breaks 18.0 Ca–Ge (3.20 to 3.21 Å), 6.7 Ca–Mn (3.35 to 3.43 Å), 6.7 Mn–Ge (2.49 to 2.54 Å), 4.5 Mn–Cu (2.95 Å), 4.5 Mn–Mn (2.95 Å), 2.2 Ca–Cu (3.35 Å) and 2.2 Cu–Ge (2.49 Å) bonds per nm², for the two new faces together.", "The slab's two sides differ, so its energy and stress are their means, and any pair of numbers is in the order of the terminations.", "The slab is bare and stoichiometric. A learned potential (PET-OMat) chose its cut and starting positions, from which r²SCAN relaxed it, with its middle held. A reconstruction may have been missed, and no other thickness was tried.", "The remaining notes are on the crystal's structure and ground state.", "r²SCAN can give a metal moments that are too large, or that the real one lacks, and can choose the wrong order."], "structure": {"cell": {"a": 4.166, "c": 10.684}, "sites": [["Ca", "2g", 0, 0.5, 0.2546], ["Mn", "1a", 0, 0, 0], ["Mn", "1b", 0.5, 0.5, 0], ["Mn", "1c", 0.5, 0.5, 0.5], ["Cu", "1d", 0, 0, 0.5], ["Ge", "2g", 0, 0.5, 0.6274], ["Ge", "2g", 0, 0.5, 0.8641]], "relaxed_in": "r²SCAN", "starting_structure": "a calculated one, made by putting other elements into a structure from the Materials Project or the Crystallography Open Database and relaxing it with the learned potential PET-OMat", "slab": {"atoms": 30, "thickness_A": 12.5, "surface_cell": {"a": 4.17, "b": 10.68, "gamma": 90.0}}}, "values": {"mean_surface_energy_J_per_m2": 1.3, "work_function_eV": [3.84, 3.96], "mean_tensile_surface_stress_averaged_over_directions_N_per_m": 0.3, "outer_atoms_move_out_from_slab_middle_A": [{"Ca": -0.22, "Mn": -0.01, "Cu": -0.32, "Ge": 0.09}, {"Ca": -0.2, "Mn": {"least": -0.1, "greatest": 0.09}, "Ge": 0.03}], "moment_within_spheres_of_topmost_atoms_μB": [{"Mn": 3.87}, {"Mn": 3.88}], "their_moment_within_spheres_in_the_crystal_μB": [{"Mn": 3.71}, {"Mn": 3.67}]}, "ground_state": {"method": "r²SCAN", "program": "dft", "energy_above_hull_meV_per_atom": 6, "magnetic_order": "ferrimagnetic"}, "run_times": {"this_property": ["The learned potential PET-OMat, first guess at the structure, which DFT may not use (10 atoms): 9 s on 4 vCPUs (Intel Xeon).", "The learned potential PET-OMat, screening and relaxations of candidate slabs, 4 runs (at most 96 atoms): from 22 s (1 face) to 3.5 min (13 faces) on 16 vCPUs (AMD EPYC), summing to 5.4 min.", "r²SCAN relaxation in a fixed cell, 5 runs (spin-polarised, cell with vacuum): from 42 s (10 atoms, 81 k-points, 4 steps) to 5.8 min (30 atoms, 36 k-points, 5 steps) on 16 vCPUs (Intel Xeon), summing to 17 min.", "r²SCAN single point, 9 runs (spin-polarised): from 48 s (10 atoms, 1,183 k-points) to 6.6 min (30 atoms, 65 k-points, cell with vacuum) on 16 vCPUs (Intel Xeon), summing to 22 min.", "Together these used 12 vCPU-hours.", "These runs were for 5 cuts of its faces together."]}}